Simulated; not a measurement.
{"formula": "K3NaFeCl6", "space_group": "C2/m", "property": "band gap and magnetic moments under pressure", "method": {"name": "r²SCAN+U+rVV10 (U = 2.5 eV on Fe), from cells of slightly less and more volume with the shape and atoms relaxed, at 0 K", "program": "dft", "known_error": "In our tests of r²SCAN on nine mostly stiff crystals without moments, the gap's dE/d ln V was on average 1.0 eV from the measured one and its dE/dP 7 meV per GPa, though a soft crystal's error per GPa can be many times that, and those tests say nothing of a magnet's slopes."}, "notes": ["The remaining notes are on the crystal's structure and ground state.", "In our tests on five chlorides and bromides, the gap in r²SCAN with a U was up to 1.5 eV too narrow.", "r²SCAN+U+rVV10 can choose the wrong magnetic order, or give one to a crystal that really has none.", "With a U, an order of the d orbitals can distort a crystal far more than it really does."], "caution": "Some of these results are doubtful; see the notes after them.", "values": {"gap_slope_with_pressure_meV_per_GPa": -17.2, "gap_slope_with_log_volume_eV": 0.3, "least_direct_gap_slope_with_log_volume_eV": 0.27, "log_moment_slope_with_log_volume": 0.01, "hydrostatic_bulk_modulus_GPa": 17.4}, "structure": {"cell": {"a": 8.601, "b": 12.633, "c": 6.71, "beta": 121.99}, "sites": [["K", "2a", 0, 0, 0], ["K", "4f", 0.25, 0.25, 0.5], ["Na", "2b", 0, 0.5, 0], ["Fe", "2d", 0, 0.5, 0.5], ["Cl", "4i", 0.2214, 0, 0.5359], ["Cl", "8j", 0.1387, 0.3608, 0.8123]], "relaxed_in": "r²SCAN+U+rVV10 (U = 2.5 eV on Fe)", "starting_structure": "a calculated one from the Materials Project"}, "ground_state": {"method": "r²SCAN+U+rVV10", "program": "dft", "energy_above_hull_meV_per_atom": 70, "band_gap_eV": 3.23, "magnetic_order": "antiferromagnetic"}, "notes_on_the_results": {"notes": ["With 2% less and more volume (steps of 0.02 in ln V), and the shape and atoms relaxed, in the same magnetic order, the pressure changes by +0.37 and −0.33 GPa, which is a bulk modulus of 17.4 GPa. Each 1% of volume changes a by 0.34%, b by 0.32% and c by 0.36%, and the angles too.", "The r²SCAN+U+rVV10 gap changes by −6 meV when squeezed and by +6 meV when stretched, so dE/d ln V is 0.30 eV and dE/dP is −17.2 meV per GPa.", "The least direct gap changes by −6 meV when squeezed and by +5 meV when stretched, so its dE/d ln V is 0.27 eV and its dE/dP is −15.8 meV per GPa.", "The integral of the spin density's size, which is 0.37 μB per atom, changes by −0.01% when squeezed and by +0.01% when stretched, so d ln m/d ln V is 0.01.", "In this method a strain lowers the structure's energy, so it is mechanically unstable, and these results are for it with its symmetry kept.", "A slope of under 1 eV in the volume is within the method's error, so even its sign is unsure.", "The remaining notes are on the crystal's structure and ground state.", "The crystal's relaxation began in space group R-3m with 11 atoms in the primitive cell, and didn't keep that symmetry.", "The crystal lies 70 meV per atom above another structure of this formula, one from the Materials Project in space group C2/c."]}, "run_times": {"this_property": ["r²SCAN+U+rVV10 relaxation in a fixed cell, 7 runs (22 atoms, 75 k-points, spin-polarised): from 23 s (1 step) to 44 s (3 steps) on 16 vCPUs (AMD EPYC), summing to 4.3 min.", "r²SCAN+U+rVV10 single point with band energies, 3 runs (22 atoms, 75 k-points, bands at 31 k-points, spin-polarised): 26 to 33 s each on 16 vCPUs (AMD EPYC), summing to 87 s.", "Together these used 91 vCPU-minutes."]}}